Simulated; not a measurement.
{"formula": "Ti3In3Al2", "space_group": "P-62m", "property": "orbital make-up of the electronic states", "method": {"name": "r²SCAN, with Löwdin's projections of the states", "program": "our DFT code", "known_error": "In our tests on 61 crystals, our DFT code and VASP agreed within 0.05 eV on a centre and 1 point on a share nine times in ten, but another choice of orbitals often changes a share by 10 to 60% of itself, and typically moves a centre by 0.1 eV, or by 0.3 for an early metal's d and 0.7 for a metal's p."}, "notes": ["Our DFT code projects the states on free atoms' orbitals, made orthogonal by Löwdin's method, and our own script averages over energy, so counts and shares are approximate.", "A shell's centre is the mean energy of the middle 80% of its filled states, over all its element's atoms, and its marks are the means around their 10% and 90% points. Its count includes its share of the bonds, so a formally empty shell has one too.", "Energies are from the Fermi level, and states are counted down to −17 eV. A shell may have gaps between its marks, so its centre is a mean and needn't be a level. Weight in a distant band can pull a mark far out, and the centre too.", "Densities of states are of both spins, and are converged to about 5%, except beside narrow peaks and in dips. Those at the Fermi level are averaged over about 0.1 eV, so beside a steep edge they take in its tail.", "The rest of the states lies in shells that aren't named, such as most elements' outer s, or in no orbital, as between the atoms. Most metals' empty p shells aren't projected on, so their neighbours' counts and shares take in part of that weight.", "These states are calculated without spin–orbit coupling, which would split In 5p.", "The remaining notes are on the crystal's structure and ground state.", "r²SCAN can give a metal moments that are too large, or that the real one lacks, and can choose the wrong order."], "values": {"filled_shells": {"Ti 3d": {"electrons_per_atom": 3.0, "centre_eV": -1.52, "lower_mark_eV": -4.4, "upper_mark_eV": -0.4}, "In 5s": {"electrons_per_atom": 1.0, "centre_eV": -6.25, "lower_mark_eV": -9.0, "upper_mark_eV": -2.4}, "In 5p": {"electrons_per_atom": 2.2, "centre_eV": -3.45, "lower_mark_eV": -7.5, "upper_mark_eV": -1.0}, "Al 3p": {"electrons_per_atom": 2.3, "centre_eV": -3.3, "lower_mark_eV": -7.3, "upper_mark_eV": -1.0}}, "states_at_the_fermi_level_per_eV_per_atom": 0.63, "mean_states_per_eV_per_atom_in_ranges_from_the_fermi_level": {"−1.5 to 0 eV": 0.64, "−0.3 to 0 eV": 0.41, "0 to 0.3 eV": 0.72, "0 to 1.5 eV": 0.9}, "shares_at_the_fermi_level_percent": {"Ti 3d": 80, "In 5p": 7, "Al 3p": 6, "In 5s": 1, "the rest": 6}, "states_at_the_fermi_level_per_eV_per_atom_of_its_element": {"Ti 3d": 1.34, "In 5s": 0.018, "In 5p": 0.12, "Al 3p": 0.14}}, "structure": {"cell": {"a": 7.442, "c": 3.096}, "sites": [["Ti", "3f", 0.4015, 0, 0], ["In", "3g", 0.7577, 0, 0.5], ["Al", "2d", "1/3", "2/3", 0.5]], "relaxed_in": "r²SCAN", "starting_structure": "a calculated one from the Alexandria database"}, "ground_state": {"method": "r²SCAN", "program": "our DFT code", "energy_above_hull_meV_per_atom": 79, "magnetic_order": "antiferromagnetic"}, "notes_on_the_results": {"notes": ["Within 1.5 eV of the Fermi level the density of states, per eV and atom and averaged over about 0.1 eV, is highest (1.34) at +1.05 eV. Within 1.5 eV of the Fermi level it is lowest (0.27) at −0.30 eV."]}, "run_times": {"this_property": ["Our DFT code, r²SCAN single point with density of states (16 atoms, 7×7×7 k-mesh, 12×12×12 k-mesh for the density of states, spin-polarised): 1.9 min on 16 vCPUs (AMD EPYC)."]}}